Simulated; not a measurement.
{"formula": "VAgSb", "space_group": "P4/nmm", "property": "Mössbauer parameters", "of": {"nucleus": "121Sb"}, "method": {"name": "r²SCAN", "program": "dft", "known_error": "In our tests its isomer shifts missed 16 measured ones by 0.5 mm/s on average, and its quadrupole couplings missed 83 measured ones of various elements, three of them Sb's, by 10% in the median."}, "notes": ["The parameters are for atoms at rest. Velocities are for the γ ray of 37.13 keV. The coupling is eQVzz, for the ground level's tabulated quadrupole moment Q of −543 mb (Stone, IAEA, INDC(NDS)-0833, 2021).", "The hyperfine field rests on the calculated magnetic order, leaves out its orbital and dipolar parts, and isn't given as a value. At Sb in Pd₂MnSb it was 15% too large (Phys. Rev. C 13, OSTI 7362589).", "The isomer shift is against InSb, from the density at the nucleus by a straight line that is fitted to the measured shifts of 16 sites. In our tests that line put InSb itself at +0.47 mm/s, and not at zero. How well it ranks similar crystals hasn't been tested.", "Spin–orbit coupling is left out, which can move the gradients at and beside Sb. In our tests it moved some heavy elements' by next to nothing, and Bi's in Bi₂Se₃ by over half.", "The gradients are those of the magnetic state, whose order, uneven filling of the orbitals or slight distortion can give a site a gradient or an asymmetry that the structure's symmetry forbids.", "The remaining notes are on the crystal's structure and ground state.", "r²SCAN can give a metal moments that are too large, or that the real one lacks, and can choose the wrong order."], "values": {"sites": {"Sb": {"isomer_shift_mm_per_s": -0.8, "quadrupole_coupling_mm_per_s": 7.5, "Vzz_1e21_V_per_m2": -17.1, "asymmetry": 0, "Vzz_axis": "along c (along its bonds to Ag and V)", "contact_hyperfine_field_T": null}}}, "structure": {"origin_choice": 2, "cell": {"a": 3.225, "c": 11.857}, "sites": [["V", "2c", 0.25, 0.25, 0.0534], ["Ag", "2c", 0.25, 0.25, 0.5701], ["Sb", "2c", 0.25, 0.25, 0.8079]], "relaxed_in": "r²SCAN", "starting_structure": "a calculated one from the Alexandria database"}, "ground_state": {"method": "r²SCAN", "program": "dft", "energy_above_hull_meV_per_atom": 163, "magnetic_order": "antiferromagnetic"}, "notes_on_the_results": {"notes": ["At Sb the calculation gives a contact hyperfine field of size 5.0 T.", "By Löwdin's projections, Sb's valence shell holds 1.71 s and 3.50 p electrons, of which the p orbital along the axis of Vzz holds 1.32 electrons, and the two across it 1.09 each on average. These counts move charge from anions to cations, so they compare only between sites with like neighbours, and to about 0.03 electron. In our tests such counts followed large changes of a gradient, but not always those of about 10%. In a few test crystals an s electron was worth about −19 mm/s of shift, and a p electron +1."]}, "run_times": {"this_property": ["r²SCAN single point with electric field gradients, 2 runs (6 atoms, spin-polarised): 36 s (1,536 k-points) and 63 s (3,240 k-points) on 16 vCPUs (AMD EPYC).", "r²SCAN single point (6 atoms, 726 k-points, spin-polarised): 3.1 min on 4 vCPUs (Intel Xeon).", "Together these used 39 vCPU-minutes."]}}